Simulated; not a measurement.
{"formula": "Pd4Pt3P2", "space_group": "P-1", "property": "Bader charges", "method": {"name": "r²SCAN, with Bader's analysis of the density", "program": "our DFT code", "known_error": "In our tests on over 100 crystals, our DFT code's and VASP's mean charges of an element differed by 0.01 e in the median, and by about 0.3 e at most, in perchlorates, where our DFT code's match a calculation with all the electrons."}, "notes": ["A Bader charge is not an oxidation state: in a salt it's usually smaller, and in an alloy it also counts how the atoms share the space.", "Our own script averages the atoms' charges, and gives any maximum of the density on a bond between two like atoms of a non-metal or metalloid to those atoms.", "Electrons between the atoms, as in an electride, count as an atom's unless the density has a maximum there.", "The values leave out spin–orbit coupling."], "values": {"mean_charges_e": {"Pd": 0.05, "Pt": -0.21, "P": 0.22}, "mean_basin_volumes_Å3": {"Pd": 16.0, "Pt": 17.4, "P": 11.8}}, "structure": {"cell": {"a": 4.432, "b": 4.556, "c": 7.621, "alpha": 98.83, "beta": 103.77, "gamma": 105.84}, "sites": [["Pd", "2i", 0.25, 0.2152, 0.4598], ["Pd", "2i", 0.3431, 0.7527, 0.7797], ["Pt", "1a", 0, 0, 0], ["Pt", "2i", 0.2591, 0.6206, 0.1958], ["P", "2i", 0.1694, 0.2012, 0.7511]], "relaxed_in": "r²SCAN", "starting_structure": "a calculated one from the Alexandria database"}, "ground_state": {"method": "r²SCAN", "program": "our DFT code", "energy_above_hull_meV_per_atom": 38, "magnetic_order": "none"}, "run_times": {"this_property": ["Our DFT code, r²SCAN single point with Bader charges (9 atoms, 726 k-points): 28 s on 16 vCPUs (AMD EPYC)."]}}